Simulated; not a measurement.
{"formula": "GdTl", "space_group": "P4/mmm", "property": "Mössbauer parameters", "of": {"nucleus": "155Gd"}, "method": {"name": "r²SCAN", "program": "dft", "known_error": "In our tests its isomer shifts missed 17 measured ones by 0.02 mm/s on average, of a range of 0.7."}, "notes": ["The parameters are for atoms at rest. Velocities are for the γ ray of 86.5 keV. The coupling is eQVzz, for the ground level's tabulated quadrupole moment Q of +1270 mb (Stone, IAEA, INDC(NDS)-0833, 2021).", "The isomer shift is against a source in SmPd₃, from the density at the nucleus by a straight line that is fitted to the measured shifts of 17 sites. Thirteen of those sites are in closely related silicides, and none is in an oxide. In our tests on three metals, Vzz was 0.4 to 1.6 times the measured one.", "Spin–orbit coupling is left out, which can move the gradients at and beside Gd and Tl. In our tests it moved some heavy elements' by next to nothing, and Bi's in Bi₂Se₃ by over half.", "The gradients are those of the magnetic state, whose order, uneven filling of the orbitals or slight distortion can give a site a gradient or an asymmetry that the structure's symmetry forbids.", "The remaining notes are on the crystal's structure and ground state.", "r²SCAN can choose the wrong magnetic order in a metal."], "caution": "The crystal's structure or ground state is in some doubt; see the notes after the results.", "structure": {"cell": {"a": 3.482, "c": 4.523}, "sites": [["Gd", "1a", 0, 0, 0], ["Tl", "1d", 0.5, 0.5, 0.5]], "relaxed_in": "r²SCAN", "starting_structure": "a calculated one from the Materials Project"}, "values": {"sites": {"Gd": {"isomer_shift_mm_per_s": 0.42, "quadrupole_coupling_mm_per_s": 0.54, "Vzz_1e21_V_per_m2": 1.24, "asymmetry": 0, "Vzz_axis": "along c"}}}, "ground_state": {"method": "r²SCAN", "program": "dft", "energy_above_hull_meV_per_atom": 0, "magnetic_order": "antiferromagnetic"}, "notes_on_the_results": {"notes": ["No hyperfine field is given, since in our tests at Eu and Gd its contact part was 3 to 8 times the whole measured field.", "The remaining notes are on the crystal's structure and ground state.", "The crystal's relaxation began in space group Pm-3m with 2 atoms in the primitive cell, and didn't keep that symmetry.", "Learned potentials relaxed some other structures of this formula and put them higher, and DFT didn't calculate them, so one may still be lower."]}, "run_times": {"this_property": ["r²SCAN single point with electric field gradients, 2 runs (4 atoms, spin-polarised): 21 s (3,468 k-points) and 55 s (9,216 k-points) on 16 vCPUs (AMD EPYC)."]}}